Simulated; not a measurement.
{"formula": "La2CuAu3Zn4", "space_group": "P-4m2", "property": "plasma frequency and Fermi velocity", "method": {"name": "r²SCAN", "program": "The DFT code and BoltzTraP2 26.3.1", "known_error": "In our tests on 28 metals, its plasma frequencies missed the measured ones by 13% in the median and were mostly too high, most of all in the magnets Fe and FeSn, at 1.7 and 2.6 times the measured."}, "notes": ["BoltzTraP2 interpolated the bands from 660 irreducible k-points. The sums over the Fermi surface are at 300 K, without spin–orbit coupling. The plasma frequency is Drude's, unscreened. All electrons are taken to have one mean free path λ, which isn't calculated. Correlations that make electrons heavier are left out."], "values": {"plasma_frequency_eV": 4.52, "rms_fermi_velocity_1e5_m_per_s": 4.55, "resistivity_times_mean_free_path_1e-16_ohm_m2": 12.1, "lowest_plasma_frequency_eV": 3.57, "highest_plasma_frequency_eV": 4.92, "resistivity_times_mean_free_path_along_best_axis_1e-16_ohm_m2": 9.99, "resistivity_times_mean_free_path_along_worst_axis_1e-16_ohm_m2": 21.0}, "structure": {"cell": {"a": 4.398, "c": 10.41}, "sites": [["La", "2g", 0, 0.5, 0.2435], ["Cu", "1a", 0, 0, 0], ["Au", "1b", 0.5, 0.5, 0], ["Au", "2g", 0, 0.5, 0.6358], ["Zn", "1c", 0.5, 0.5, 0.5], ["Zn", "1d", 0, 0, 0.5], ["Zn", "2g", 0, 0.5, 0.8809]], "relaxed_in": "r²SCAN", "starting_structure": "a calculated one from the Alexandria database"}, "ground_state": {"method": "r²SCAN", "program": "dft", "energy_above_hull_meV_per_atom": 44, "magnetic_order": "none"}, "notes_on_the_results": {"notes": ["The plasma frequency is 4.92 eV in the ab plane and 3.57 along c, with a root mean square of 4.52. On their own k-mesh, these sums have 0.76 states per eV and atom at the Fermi level.", "The resistivity times λ is 9.99 × 10⁻¹⁶ Ω m² in the ab plane and 21.0 along c, with a harmonic mean of 12.1."]}, "run_times": {"this_property": ["r²SCAN single point with band energies (10 atoms, 256 k-points, bands at 50 k-points): 29 s on 4 vCPUs (AMD EPYC).", "r²SCAN single point with band energies, 6 runs (10 atoms, 256 k-points): from 15 s (bands at 252 k-points) to 35 s (bands at 320 k-points) on 16 vCPUs, summing to 2.7 min.", "BoltzTraP2, band interpolation and Boltzmann transport, 4 runs (10 atoms, 10 bands): from 5 s (50 irreducible k-points) to 8 s (660 irreducible k-points) on 4 vCPUs (Intel Xeon), summing to 24 s.", "Together these used 46 vCPU-minutes."]}}